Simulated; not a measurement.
{"material": "GaN with Ca on 16.7% of the cation sites and Ti on 16.7% of the cation sites, as a (0001) film at -2% biaxial strain", "series": ["GaN with 8 X on cation sites and 8 Ti on cation sites, in a cell of 48 formula units, as a film at -2% strain: the element X changes", "GaN with n Ca on cation sites and n Ti on cation sites, in a cell of 48 formula units, as a film at -2% strain: the number n changes", "GaN with 8 Ca on cation sites and 8 Ti on cation sites, in a cell of 48 formula units, as a film: the strain changes", "GaN with 8 Ca on cation sites and 8 X on cation sites, in a cell of 48 formula units, as a film at -2% strain: the element X changes"], "method": "Plane-wave PAW DFT in our DFT code, with static nuclei, in a neutral periodic cell of 48 formula units, Ga32Ca8Ti8N48. Structures were searched with the learned potential PET-MAD, which also proposed the steps, and relaxed on r²SCAN+rVV10's forces at the k-point (¼, ¼, ¼). Values in r²SCAN, PBEsol and LDA are each relaxed again in that functional, on its own lattice, and HSE06's are single points on the r²SCAN+rVV10 structures. Energies, gaps and charges are taken on four k-points that include Γ, after a search for lower electronic states, which also tries spin in the main method, and in the others if the gap is narrow. A gap is between the last filled and the first empty level there, a defect's included. The smooth cutoff is centred at 570 eV, or 510 eV in HSE06. The film is a bulk cell with no surfaces, whose plane is held at this strain from the same composition's stress-free wurtzite phase (positive is tensile). Its height is free. The cations are in one fixed quasi-random arrangement. Coordinations are Hoppe's effective ones, with their weighted bond lengths. The layered structure is the wurtzite's own cell, relaxed with each column's mean buckling held at zero, so it needn't be a minimum. Two cells' levels are lined up by the mean electrostatic potential at their N atoms. There is no vibrational, surface or interface energy.", "known_errors": ["The checks against measurements give mean differences, for r²SCAN+rVV10 unless another method is named. Our marks were set beforehand. A value's is in brackets, and changes between compositions or stresses have to be within 50% of their size, with 80% going the right way.", "The lattice constant a, against AlScN and GaScN films: 0.8% off on 13 values (mark 1%); the changes are 31% off; 9 of 9 go the right way. This met our marks.", "The ratio c/a, against AlScN, AlBN, GaScN and ZnMgO films: 0.9% off on 20 values (mark 1.5%); the changes are 33% off; 12 of 12 go the right way. This met our marks.", "The HSE06 gap, against AlScN, AlBN, AlYN and ZnMgO films: 12% off on 13 values (mark 10%); the changes are 39% off; 7 of 8 go the right way. This missed our marks.", "The dopant's share past which rock salt is lower than wurtzite, against where it first appears in films: 33% off on 4 values (mark 25%). This missed our marks. It's 49% against 35 to 40% in AlScN, 37% against 58% in ZnMgO, and 19% against 30% in AlCrN.", "Other dopants weren't checked, nor the effects of vacancies or strain.", "VASP's r²SCAN+rVV10 differs by 1% on 7 energies (of 339 meV per formula unit on average).", "In undoped crystals, on 33 energies (of 350 meV per formula unit on average), the differences from the RPA are 3% for r²SCAN+rVV10, 5% for r²SCAN, 9% for PBEsol, 6% for LDA and 4% for HSE06.", "A doped cell's stress-free phases are searched twice, the second time harder. So a lower form may remain.", "Another quasi-random arrangement of the dopants changed 36 energies between phases by 5% on average, and 27 meV per formula unit at most."], "energy_over_the_wurtzite_phase_meV_per_formula_unit": {"layered hexagonal (held flat)": {"r²SCAN+rVV10": 475.9, "r²SCAN": 467.0, "PBEsol": 446.9, "LDA": 465.0, "HSE06": 479.5, "methods_agree_on_the_sign": "yes"}}, "lowest_of_these": {"r²SCAN+rVV10": "wurtzite", "r²SCAN": "wurtzite", "PBEsol": "wurtzite", "LDA": "wurtzite", "HSE06": "wurtzite"}, "changes": {"from": "GaN with Ca on 16.7% of the cation sites and Ti on 16.7% of the cation sites, as a (0001) film at 0% biaxial strain", "the layered hexagonal (held flat) phase's energy over the wurtzite phase's, in meV per formula unit": {"r²SCAN+rVV10": 95.9, "r²SCAN": 84.4, "PBEsol": 92.3, "LDA": 101.3, "HSE06": 85.5, "methods_agree_on_the_sign": "yes"}, "the wurtzite phase's gap, in eV": {"r²SCAN+rVV10": -0.03, "r²SCAN": -0.03, "PBEsol": -0.03, "LDA": -0.04, "HSE06": -0.04, "methods_agree_on_the_sign": "too close to tell"}, "the wurtzite phase's last filled and first empty levels, in eV": {"HSE06": [-0.01, -0.05]}}, "phases": {"wurtzite": {"search": "PET-MAD relaxed 17 starts, of which 17 kept this phase, and r²SCAN+rVV10 refined 1.", "r²SCAN+rVV10": {"a_A": 3.234, "c_A": 5.339, "c_over_a": 1.651, "mean_u": 0.3757, "least_and_most_buckling_of_a_column_A": [0.35, 0.79], "volume_per_cation_site_A3": 24.17, "by_element": {"Ga": {"coordination": 3.9, "bond_A": 1.941, "bader_charge_e": 1.64}, "Ca": {"coordination": 4.0, "bond_A": 2.258, "bader_charge_e": 1.44}, "Ti": {"coordination": 3.9, "bond_A": 1.914, "bader_charge_e": 2.01}, "N": {"coordination": 3.6, "bond_A": 1.948, "bader_charge_e": -1.67}}, "mean_stress_in_the_plane_GPa": -6.1}, "r²SCAN": {"a_A": 3.24, "c_A": 5.351}, "PBEsol": {"a_A": 3.234, "c_A": 5.342}, "LDA": {"a_A": 3.204, "c_A": 5.293}, "gap_eV": {"r²SCAN+rVV10": 1.71, "r²SCAN": 1.72, "PBEsol": 1.44, "LDA": 1.4, "HSE06": 2.57}}, "layered hexagonal (held flat)": {"r²SCAN+rVV10": {"a_A": 3.234, "c_A": 5.319, "c_over_a": 1.645, "mean_u": 0.5, "least_and_most_buckling_of_a_column_A": [0.0, 0.0], "volume_per_cation_site_A3": 24.08, "by_element": {"Ga": {"coordination": 3.2, "bond_A": 1.856, "bader_charge_e": 1.63}, "Ca": {"coordination": 4.1, "bond_A": 2.241, "bader_charge_e": 1.43}, "Ti": {"coordination": 3.9, "bond_A": 1.912, "bader_charge_e": 2.04}, "N": {"coordination": 3.0, "bond_A": 1.883, "bader_charge_e": -1.66}}, "mean_stress_in_the_plane_GPa": -18.8}, "r²SCAN": {"a_A": 3.24, "c_A": 5.423}, "PBEsol": {"a_A": 3.234, "c_A": 5.326}, "LDA": {"a_A": 3.204, "c_A": 5.235}, "gap_eV": {"r²SCAN+rVV10": 1.72, "r²SCAN": 1.75, "PBEsol": 1.42, "LDA": 1.42, "HSE06": 2.43}, "last_filled_and_first_empty_levels'_shifts_from_the_wurtzite_phase_eV": {"HSE06": [0.01, -0.14]}}}, "r²SCAN+rVV10_structure_of_the_wurtzite_phase": {"cell_A": [[9.701, 0.0, 0.0], [0.0, 11.201, 0.0], [0.0, 0.0, 10.678]], "fractional_positions": {"Ga": "0.9955 0.0013 0.9961; 0.1697 0.2454 0.0012; 0.0022 0.1578 0.2475; 0.9963 0.0038 0.5017; 0.1646 0.2566 0.5042; 0.9997 0.1701 0.7474; 0.1649 0.4193 0.7425; 0.9870 0.6671 0.2590; 0.1588 0.9183 0.2534; 0.9968 0.4993 0.5093; 0.9934 0.6661 0.7409; 0.1561 0.9141 0.7460; 0.3322 0.1632 0.2545; 0.5050 0.4127 0.2584; 0.5056 0.2534 0.4965; 0.3295 0.4988 0.0159; 0.5038 0.7386 0.9987; 0.5094 0.9194 0.2599; 0.5125 0.7508 0.4975; 0.5100 0.9056 0.7440; 0.8384 0.2494 0.9921; 0.6700 0.1630 0.2562; 0.6705 0.0013 0.5030; 0.8371 0.2462 0.4994; 0.6699 0.1716 0.7390; 0.8367 0.4141 0.7429; 0.6657 0.4945 0.0012; 0.8301 0.9203 0.2602; 0.6762 0.4986 0.4992; 0.8319 0.7554 0.5064; 0.6724 0.6639 0.7413; 0.8377 0.9252 0.7453", "Ca": "0.1648 0.4059 0.2522; 0.3305 0.9902 0.0001; 0.3332 0.0000 0.4899; 0.3364 0.1604 0.7453; 0.5078 0.4229 0.7573; 0.3322 0.6935 0.7638; 0.6600 0.0101 0.9898; 0.8217 0.7536 0.9880", "Ti": "0.9987 0.4959 0.9932; 0.1530 0.7436 0.0110; 0.1564 0.7482 0.4929; 0.5045 0.2572 0.0112; 0.3363 0.6711 0.2411; 0.3326 0.5041 0.5017; 0.8331 0.4127 0.2464; 0.6688 0.6653 0.2554", "N": "0.9943 0.9942 0.1847; 0.1656 0.2214 0.1776; 0.0027 0.1676 0.4327; 0.1661 0.4279 0.4589; 0.0030 0.0081 0.6824; 0.1477 0.2614 0.6827; 0.0055 0.1688 0.9340; 0.1673 0.4162 0.9458; 0.9759 0.5093 0.1755; 0.1546 0.7460 0.1980; 0.9902 0.6609 0.4405; 0.1360 0.9014 0.4314; 0.9985 0.5015 0.6914; 0.1366 0.7571 0.6650; 0.0159 0.6486 0.9259; 0.1412 0.8911 0.9335; 0.3346 0.9917 0.2218; 0.5048 0.2483 0.1988; 0.3311 0.1976 0.4313; 0.5076 0.4243 0.4400; 0.3318 0.9649 0.7024; 0.5192 0.2471 0.6683; 0.3467 0.1881 0.9555; 0.4926 0.4193 0.9745; 0.3530 0.5109 0.2009; 0.5087 0.7495 0.1916; 0.3345 0.6723 0.4280; 0.5272 0.9056 0.4349; 0.3164 0.5067 0.6725; 0.5259 0.7482 0.6701; 0.3211 0.6665 0.9857; 0.5041 0.8835 0.9213; 0.6699 0.0017 0.2026; 0.8367 0.2506 0.1828; 0.6730 0.1677 0.4364; 0.8413 0.4127 0.4285; 0.6700 0.0034 0.6870; 0.8382 0.2511 0.6826; 0.6654 0.2028 0.9228; 0.8351 0.4178 0.9336; 0.6714 0.4980 0.1916; 0.8246 0.7515 0.2086; 0.6761 0.6627 0.4333; 0.8357 0.9188 0.4443; 0.6964 0.5085 0.6729; 0.8347 0.7557 0.6912; 0.6414 0.6414 0.9219; 0.8469 0.9337 0.9187"}}, "run_times": ["one phase's search with PET-MAD, and its r²SCAN+rVV10 relaxations in our DFT code, 2 runs (96 atoms): 151 to 298 s each on 8 vCPUs (AMD EPYC).", "one phase's r²SCAN+rVV10 relaxations in our DFT code as a clamped film, with starts and steps from PET-MAD (96 atoms): 162 s on 8 vCPUs (Intel Xeon).", "one route's r²SCAN+rVV10 relaxations and elastic bands in our DFT code, with starts and steps from PET-MAD (96 atoms): 1,791 s on 8 vCPUs (AMD EPYC 9755).", "r²SCAN+rVV10 single points in our DFT code, with a search for lower electronic states and Bader charges (96 atoms): 920 s on 8 vCPUs (AMD EPYC 9755).", "the phases, bands and saddle relaxed again in r²SCAN, in our DFT code, with steps from PET-MAD (96 atoms): 921 s on 8 vCPUs (AMD EPYC 9755).", "r²SCAN single points in our DFT code, with a search for lower electronic states (96 atoms): 334 s on 8 vCPUs (AMD EPYC 9755).", "the phases, bands and saddle relaxed again in PBEsol, in our DFT code, with steps from PET-MAD (96 atoms): 473 s on 8 vCPUs (AMD EPYC 9755).", "PBEsol single points in our DFT code, with a search for lower electronic states (96 atoms): 77 s on 8 vCPUs (AMD EPYC 9755).", "the phases, bands and saddle relaxed again in LDA, in our DFT code, with steps from PET-MAD (96 atoms): 889 s on 8 vCPUs (AMD EPYC 9755).", "LDA single points in our DFT code, with a search for lower electronic states (96 atoms): 137 s on 8 vCPUs (AMD EPYC 9755).", "HSE06 single points in our DFT code, with a search for lower electronic states (96 atoms): 33 s on one H100."]}